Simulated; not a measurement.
{"material": "amorphous Zr₇₃Al₂₇", "nominal_atomic_percent": {"Al": 27.0, "Zr": 73.0}, "how_its_cells_were_made": "The learned potential PET-MAD-S 1.6 cooled 6 melts of about 100 atoms (starting temperature 2000 to 2500 K) at 22 to 81 K/ps, with its pressure corrected to DFT's, to 45% of their starting temperature, and then to 300 K in a few ps. VASP, in r²SCAN at one k-point, without spin, then relaxed each glass's atoms and volume at 0 K. So fast a quench leaves more disorder than a real glass has, and the composition may really crystallise or unmix.", "cells": 6, "density": {"method": "The volume that VASP's r²SCAN gave after the learned potential's quench.", "known_error": "Against 31 measured amorphous metals it was 3% high on average, and its root-mean-square error in a change was 9%.", "g_per_cm3": 5.73}, "resistivity": {"method": "Calculated by the Kubo–Greenwood formula, in r²SCAN without spin, by our plane-wave PAW DFT code, at 500 eV on a shifted 3×3×3 mesh. The formula's delta function is broadened to a half-width of 0.1 eV at 1/e of its height. The cells' conductivities are averaged over the axes and then over the cells. The structure is VASP's relaxed one, with no thermal motion, so the temperature enters only by the Fermi function. Spin–orbit coupling, localisation beyond the cell, and a real sample's impurities, voids and surfaces are left out.", "known_error": "It narrowly missed our bar on 93 measured amorphous metals with under 40% of Mn, Fe and Co. It was about 10% low on average, and the root-mean-square error of the logarithm was 26% (32% among films), against 53% for one constant. By a split made afterwards, the 71 that are based on transition metals give 21% against 28%, with 83% of clearly different pairs in the right order, where our bar is 85%. All ten that measure over 300 µΩ cm came out at 0.4 to 0.7 of that. Only one of the 93 held nitrogen, and none was a boride or phosphide of an early transition metal.", "numerical_tests": "In tests on other cells, a 4×4×4 mesh moved seven resistivities by −2 to +7%. In PBEsol, 200 atoms moved three glasses' by about 1%, and raised a better conductor's by 19%. Our own sum on VASP's matrix elements agreed within 3% in three cells, in r²SCAN and PBEsol.", "cautions": ["Some of these results are doubtful; see the notes after them."], "at_300_k_microohm_cm": 174.0, "its_standard_error_over_the_cells": 3.0, "by_cell_microohm_cm": {"1": 176.0, "2": 176.0, "3": 163.0, "4": 183.0, "5": 171.0, "6": 179.0}, "at_other_broadenings_microohm_cm": {"0.05 eV": 178.0, "0.2 eV": 170.0, "0.4 eV": 163.0}, "notes_on_the_results": {"cautions": ["In cells 4 and 6, the program found no broadening at which the conductivity is level at 300 K.", "Among the checked alloys that were calculated at 100 to 200 µΩ cm, one constant did as well as this method (22%), so a small difference from another such alloy may not be real."]}}, "thermal_conductivity": {"method": "The electrons' part is from the same Kubo–Greenwood sums, in r²SCAN without spin, by our plane-wave PAW DFT code. The vibrations' part is by the harmonic theory of Allen and Feldman, in r²SCAN without spin, by our plane-wave PAW DFT code. That relaxed the atoms of cells 1 and 2 again, and found the force constants by perturbation theory, at 500 eV and Γ with the levels smeared by 0.2 eV. They were interpolated to 4×4×4 wavevectors, and the theory's delta function was given a standard deviation of 0.48 to 0.52 meV. The structure is frozen at every temperature. Anharmonicity and the long free paths of sound waves are left out.", "known_error": "It failed our check on 17 totals from laboratories, with a root-mean-square error of the logarithm of 44%, against 42% for a guess from one resistivity for all. Without one paper's three Fe–Sn films, whose values are indirect, those are 27 and 39%. By a split made afterwards, the seven non-magnetic ones, all bulk glasses of Zr or Pd, give 9 and 15%, but are too few to judge by. The electrons' part has the resistivity's error. In five non-magnetic glasses the vibrations' part was 0.4 to 0.8 of what the measured total leaves after the Wiedemann–Franz law. Only room temperature was compared.", "cautions": ["Some of these results are doubtful; see the notes after them."], "total_at_300_k_w_per_m_k": 4.71, "electrons_part_at_300_k_w_per_m_k": 4.2, "their_lorenz_number_v2_per_k2": 2.44e-08, "vibrations_part_at_300_k_w_per_m_k": 0.52, "total_by_temperature_w_per_m_k": {"100 K": 1.83, "150 K": 2.58, "200 K": 3.29, "250 K": 4.0, "300 K": 4.71, "400 K": 6.15, "500 K": 7.61, "600 K": 9.08}, "notes_on_the_results": {"cautions": ["In cell 1, some interpolated modes away from Γ are imaginary, and are left out."]}}, "thermopower": {"method": "The same Kubo–Greenwood sums, in r²SCAN without spin, by our plane-wave PAW DFT code.", "known_error": "It isn't converged in the mesh or the broadening, and halving or doubling that flipped its sign in about a third of 270 alloys. In three papers' nine glasses, eight of them based on Ca or Ga, its sign was right, and its root-mean-square error was 4 µV/K, against 6 for guessing zero. It didn't follow their changes with composition.", "at_300_k_microvolt_per_k": 0.9, "its_standard_error_over_the_cells": 1.0, "at_other_broadenings_microvolt_per_k": {"0.05 eV": 1.1, "0.2 eV": 0.9}}, "density_of_states": {"method": "Our sums over the same levels, in r²SCAN without spin, by our plane-wave PAW DFT code, each broadened by exp(−x²/s²) with s = 0.15 eV, and counting both spins.", "known_error": "It wasn't checked against measurements. A measured Sommerfeld coefficient is larger than the bare one, by the electrons' coupling to vibrations and spins.", "at_the_fermi_level_per_ev_and_atom": 0.93, "bare_sommerfeld_coefficient_mj_per_k2_and_mole_of_atoms": 2.2, "by_depth_below_the_fermi_level_per_ev_and_atom": {"0.5 eV": 1.13, "1 eV": 1.15, "1.5 eV": 1.03, "2 eV": 0.85, "2.5 eV": 0.69, "3 eV": 0.49, "3.5 eV": 0.37, "4 eV": 0.18, "4.5 eV": 0.14, "5 eV": 0.24, "5.5 eV": 0.18, "6 eV": 0.17, "6.5 eV": 0.16, "7 eV": 0.1, "7.5 eV": 0.08, "8 eV": 0.03}}, "thermodynamics": {"method": "Our harmonic sums over the modes of cells 1 and 2, in r²SCAN without spin, by our plane-wave PAW DFT code, at constant volume and with no part for electrons or spins.", "known_error": "They weren't checked against measurements. They leave out anharmonicity, expansion, the glass transition and the configurational entropy.", "heat_capacity_j_per_g_k": {"100 K": 0.215, "150 K": 0.268, "200 K": 0.294, "250 K": 0.308, "300 K": 0.317, "400 K": 0.325, "500 K": 0.33, "600 K": 0.332}, "vibrational_entropy_at_300_k_j_per_k_and_mole_of_atoms": 34.6, "zero_point_energy_mev_per_atom": 31.2}, "notes_on_the_results": {"remarks": ["2 of the 6 melts showed Bragg peaks at first, and ended amorphous only when cooled again, faster."]}, "run_times": ["r²SCAN ground state and Kubo–Greenwood sums in our DFT code, 6 runs (97 to 103 atoms): 227 to 287 s each on 16 vCPUs (AMD EPYC).", "r²SCAN relaxation, perturbation theory and Allen–Feldman sums in our DFT code, 2 runs (97 to 103 atoms): 2,702 to 2,948 s each on 16 vCPUs (AMD EPYC)."]}